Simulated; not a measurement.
{"formula": "RbTiO(PO4)", "space_group": "Pna2_1", "property": "point defect", "of": {"defect": "interstitial Ti"}, "method": {"name": "r²SCAN supercell at one k-point, searched from several starting structures in PBEsol, corrected for its size, and set against HSE06's band edges", "program": "VASP 6.6.1, with our DFT code for the band edges and the permittivity, and pydefect 0.10.1 for the correction"}, "notes": ["Charges from +4 to 0 were calculated, in a supercell of 128 atoms whose images lie 12.4 Å apart. There, at one mean-value k-point, away from Γ, VASP relaxed 13 defect structures with PBEsol, and then, with r²SCAN, the best at each charge that the defect held. A relaxation stops, often at its first step in the second functional, once it is predicted to gain under 4 meV more in the first or 8 meV in the second, and that gain is counted. One that runs out of steps may have up to 50 meV left. The size correction (after Kumagai and Oba) uses a static permittivity of 13 to 28 by axis.", "Each charge's spin was chosen at a k-point that splits degenerate levels, and in PBEsol unless another came close there, so a higher one may be the true one. Only its likeliest places were calculated, so a lower one may have been missed. Only the nearest neighbours are listed, so longer bonds may be left out.", "The remaining notes are on the crystal's structure and ground state.", "In a wide-gap oxide of Ti, V, Nb, Ta, Mo or W, the gap in r²SCAN is typically 0 to 15% below the measured edge of absorption, by our tests."], "caution": "Some of these results are doubtful; see the notes after them.", "structure": {"cell": {"a": 12.981, "b": 6.525, "c": 10.551}, "sites": [["Rb", "4a", 0.1064, 0.1912, 0], ["Rb", "4a", 0.1165, 0.7828, 0.2487], ["Ti", "4a", 0.1287, 0.4986, 0.5675], ["Ti", "4a", 0.2466, 0.7622, 0.817], ["P", "4a", 0.0004, 0.3351, 0.3123], ["P", "4a", 0.1799, 0.0029, 0.5602], ["O", "4a", 0.0138, 0.4804, 0.4244], ["O", "4a", 0.0139, 0.5388, 0.6894], ["O", "4a", 0.095, 0.8035, 0.8337], ["O", "4a", 0.0978, 0.203, 0.292], ["O", "4a", 0.1133, 0.1922, 0.5887], ["O", "4a", 0.1141, 0.8136, 0.5301], ["O", "4a", 0.2208, 0.4589, 0.4306], ["O", "4a", 0.2227, 0.5511, 0.6837], ["O", "4a", 0.249, 0.4596, 0.1742], ["O", "4a", 0.2488, 0.5438, 0.9449]], "relaxed_in": "r²SCAN", "starting_structure": "a measured one from the Crystallography Open Database"}, "values": {"stable_charges": null, "transition_levels": null, "formation_energy_with_fermi_level_at_valence_band_top_eV": null, "formation_energy_with_fermi_level_in_mid_gap_eV": null}, "ground_state": {"method": "r²SCAN", "program": "our DFT code", "energy_above_hull_meV_per_atom": 0, "magnetic_order": "none"}, "notes_on_the_results": {"notes": ["The band edges are HSE06's, by our DFT code, 4.8 eV apart. Aligned by the mean electrostatic potential, HSE06's valence-band top lies 0.77 eV below r²SCAN's, and its conduction-band bottom 0.50 eV above r²SCAN's, whose gap is 3.52 eV with the supercell's settings. Unless it is said below, a deep level stays put while those edges move, so its depth changes by that edge's shift.", "The defect's levels aren't settled, since at a charge of +4 a run didn't finish or didn't settle.", "The study goes on without counting those runs of the defect, so none of the numbers below is settled. As the Fermi level rises through the gap, the defect's charge goes from +4 to +3, then +2, then +1, then 0. (+4/+3) lies 0.27 eV above the valence-band top and 4.52 eV below the conduction-band bottom. (+3/+2) lies 3.36 eV above the valence-band top and 1.43 eV below the conduction-band bottom. (+2/+1) lies 3.76 eV above the valence-band top and 1.02 eV below the conduction-band bottom. (+1/0) isn't settled: at a charge of 0, a further electron may well be held like the one before it, but this method can't show by how much. It isn't known whether the defect can turn negative.", "At a charge of +4, it has 5 O at 1.90 to 2.09 Å, and one Rb atom has moved 0.9 Å away from it. At a charge of +3, with one unpaired electron and 88% of the atoms' spin on one Ti, it has 4 O at 1.92 to 2.21 Å, and one Rb atom has moved 1.1 Å away from it. At a charge of +2, with two unpaired electrons and 63% of the atoms' spin on one Ti, it has 5 O at 1.99 to 2.42 Å, and one Rb atom has moved 1.1 Å away from it. At a charge of +1, with three unpaired electrons and 71% of the atoms' spin on three Ti, it has 4 O at 1.94 to 2.27 Å, and one Rb atom has moved 1.0 Å away from it.", "Formation energy, not settled: −0.24 eV with the Fermi level in mid-gap (−7.69 eV at the valence-band top and 4.36 eV or less at the conduction-band bottom), under the conditions of growth that favour the defect most, with a chemical potential, counted from the element at 0 K, of −2.60 eV for Ti, in equilibrium with solid Rb₂Ti₆O₁₃ from the Materials Project, solid Rb₃P₇ (structure by analogy) and solid Rb₃Ti₁₆O₃₂ (structure by analogy). Under the conditions that favour it least, it costs 5.73 eV more. Where the energy is below zero, the defect would form until it had moved the Fermi level.", "At a charge of +2 the defect can capture a hole from the valence-band top, which frees 3.36 eV. Its luminescence isn't settled, since its levels aren't, so these numbers are only for information. The atoms then move, by 1.6 amu^½ Å in mass-weighted distance, and give 0.79 eV to phonons, so the emission peaks at 2.57 eV. Of that relaxation, 0.38 eV is the correction for the cell's size, mostly for the ions' polarisation beyond it. The motion and its forces are only those within the cell. By the forces that set off that motion, the phonons' mean energy is 81 meV, and so the Huang–Rhys factor is 9.8. That makes the band 0.60 eV wide at half its height in the cold, and 0.62 eV at 300 K. The two states' parabolas cross 2.1 eV up, which is the classical barrier to capture without light. Any error in HSE06's gap passes into these energies.", "At a charge of +4 at least one starting structure didn't settle, or rearranged the whole cell, and is left out. Where Ti has a partly filled d or f shell, its levels are less sure, since r²SCAN misplaces such a shell. That near the valence-band top, and at so high a charge, (+4/+3) may not lie in the gap at all, given the error of the correction for the cell's size.", "These further numbers aren't settled. By r²SCAN's own states, at +4, +3, +2, +1 and 0, (+1/0) lies 1.36 eV inside the conduction band. A carrier in a wide orbital is counted from its band edge there, and moves with it from r²SCAN to HSE06. The energy of so spread an electron depends on the cell. At its one k-point, the perfect crystal's lowest empty level lies 0.00 eV above the conduction-band bottom."], "on_the_method": {"known_error": "This sort of defect wasn't checked systematically, but donors' levels deeper than 0.1 eV were 0.4 eV from measured ones on average, and anion vacancies' 0.6 eV; formation energies were 0.5 eV off for Schottky and Frenkel pairs, nearly all in halides, and a like calculation of neutral oxygen vacancies was 0.8 eV off."}}, "run_times": {"this_property": ["Our DFT code, r²SCAN single point (64 atoms, 12 k-points): 22 s on 4 vCPUs (AMD EPYC).", "Our DFT code, HSE06 single point (64 atoms, 8 k-points): 4.4 min on 32 vCPUs (Intel Xeon).", "Our DFT code, r²SCAN single point with band energies (64 atoms, 45 k-points, bands at 4 k-points): 23 s on 16 vCPUs (AMD EPYC).", "Our DFT code, r²SCAN DFPT Γ-point phonons, permittivity and Born charges with their ground state (64 atoms, 12 k-points, further k-points of its own for the field's response): 13 min on 16 vCPUs (Intel Xeon).", "pydefect, finite-size charge corrections, 16 runs: 2 to 3 s each on 4 vCPUs, summing to 33 s.", "Its runs, timed or not, include those on the perfect crystal, and any on an element, but not those behind its hull of competing phases."]}}